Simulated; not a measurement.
{"formula": "RhPd3", "space_group": "I4/mmm", "property": "relaxed structure and formation energy", "method": {"name": "r²SCAN", "program": "dft", "known_error": "On alloys and other crystals with few anions or none in our tests, it missed measured formation enthalpies by 0.05 eV per atom and volumes by 1.5% on average. Its competing phases and elements may have used any of our builds. Put on one zero, their energies agreed within 0.13 meV per atom in nine of ten, but about one magnetic run in fifty ended in another state."}, "notes": ["A learned potential took the relaxation's first steps, and DFT finished it. No distortion of lower symmetry was looked for, except any that an order of spins or orbitals brings, so the crystal may be unstable against one.", "The hull is built from a list of measured and predicted phases of these elements, in the same method. Most of those were relaxed by a learned potential and then loosely by DFT, which in a few left the potential's cell as it was.", "In our tests the cohesive energies of 22 transition metals missed by 0.4 eV per atom on average, and a compound carries its elements' errors in proportion.", "The states at the Fermi level are averaged over about 0.1 eV.", "A label such as Pd1 counts that element's sites, in the structure's order.", "The formation energy is relative to fcc Rh and fcc Pd (ferromagnetic in r²SCAN, unlike the real metal; the moments lower that metal by about 10 meV per Pd atom).", "The relaxed crystal is itself among the listed phases, one from the Materials Project.", "The calculation leaves out spin–orbit coupling, which is strong on Rh, and can change or remove the moments, and with them the order and any gap.", "r²SCAN can give a metal moments that are too large, or that the real one lacks, and can choose the wrong order."], "caution": "Some of these results are doubtful; see the notes after them.", "values": {"formation_energy_eV_per_atom": 0.058, "energy_above_hull_meV_per_atom": 58, "cohesive_energy_eV_per_atom": 4.38, "band_gap_eV": 0.0, "states_at_fermi_level_per_eV_per_atom": 0.87, "unenhanced_sommerfeld_coefficient_mJ_per_K2_per_mol_of_atoms": 2.05, "density_g_per_cm3": 11.87, "volume_Å3_per_atom": 14.76, "magnetic_order": "ferromagnetic", "kind_of_order_is_decided_in_this_method": true, "net_moment_μB_per_formula_unit": 2.6, "dimensions_of_bonding": 3, "is_polar": false, "nearest_neighbours_Å": {"Pd–Pd": 2.74, "Rh–Pd": 2.74}, "neighbours": {"Rh": "12 Pd (4 at 2.74 and 8 at 2.76 Å) [cuboctahedron]", "Pd1": "4 Rh at 2.74 Å and 8 Pd at 2.76 Å [cuboctahedron]", "Pd2": "8 Pd (4 at 2.74 and 4 at 2.76 Å) and 4 Rh at 2.76 Å [cuboctahedron]"}, "shortest_distances_of_other_pairs_Å": {"Rh–Rh": 3.87}, "lowest_mixture_of_other_formulas": [{"formula": "Pd", "share_of_atoms": 0.75}, {"formula": "Rh", "share_of_atoms": 0.25}], "energy_above_that_mixture_meV_per_atom": 58}, "structure": {"cell": {"a": 3.875, "c": 7.867}, "sites": [["Rh", "2a", 0, 0, 0], ["Pd", "2b", 0, 0, 0.5], ["Pd", "4d", 0, 0.5, 0.25]], "relaxed_in": "r²SCAN", "before_relaxation": {"source": "a calculated one from the Materials Project", "space_group": "I4/mmm", "cell": {"a": 3.879, "c": 7.879}, "sites": [["Rh", "2a", 0, 0, 0], ["Pd", "2b", 0, 0, 0.5], ["Pd", "4d", 0, 0.5, 0.25]]}}, "notes_on_the_results": {"notes": ["Learned potentials relaxed some other structures of this formula and put them higher, and DFT didn't calculate them, so one may still be lower. The nearest are in space groups Pm-3m and P6_3/mmc, and are estimated to lie about 20 and 40 meV per atom higher."]}, "run_times": {"relaxation_and_ground_state": ["The learned potential PET-MAD, first guess at the structure, which DFT may not use (4 atoms): 10 s on 4 vCPUs (Intel Xeon).", "r²SCAN single point, 13 runs: from 6 s (4 atoms, 147 k-points, spin-polarised) to 62 s (8 atoms, 432 k-points, spin-polarised, light settings) on 4 vCPUs (Intel Xeon), summing to 3.9 min.", "r²SCAN single point, 5 runs (spin-polarised): from 7 s (8 atoms, 500 k-points, light settings) to 16 s (16 atoms, 256 k-points, light settings) on 16 vCPUs (AMD EPYC), summing to 53 s.", "r²SCAN relaxation (4 atoms, 800 k-points, spin-polarised, 5 steps): 26 s on 4 vCPUs (Intel Xeon).", "r²SCAN relaxation, 3 runs (spin-polarised): from 6 s to 17 s (both of those: 8 atoms, 300 k-points, 5 steps) on 16 vCPUs (AMD EPYC), summing to 34 s.", "r²SCAN single point with band energies (4 atoms, 3,456 k-points, bands at 301 k-points, spin-polarised): 8 s on 16 vCPUs (AMD EPYC).", "Together these used 43 vCPU-minutes."]}}